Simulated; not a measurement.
{"formula": "Tl3USn2S6", "space_group": "C2/m", "property": "electric field gradients and quadrupole couplings", "method": {"name": "r²SCAN+rVV10", "program": "dft", "known_error": "In our tests on 74 crystals, none a known magnet or with a U, 83 quadrupole couplings lay typically 10% from the measured ones, but small ones can be far off, and in four salts with nearly degenerate d orbitals Fe's Mössbauer splittings were mostly 1.6 to 3 times too large."}, "notes": ["The gradients are for atoms at rest. Vzz is the tensor's principal value of largest size. A coupling is the size of eQVzz/h, for the isotope's tabulated quadrupole moment Q (Stone, IAEA, INDC(NDS)-0833, 2021). A site's number counts its element's sites in the structure's order.", "Spin–orbit coupling is left out, which can move the gradients at and beside Tl, U and Sn. In our tests it moved some heavy elements' by next to nothing, and Bi's in Bi₂Se₃ by over half.", "We haven't compared a gradient at Tl1 and Tl2 with measurement, so the known error doesn't cover it.", "The gradients are those of the magnetic state, whose order, uneven filling of the orbitals or slight distortion can give a site a gradient or an asymmetry that the structure's symmetry forbids. Where it makes a site's atoms differ, the largest is given. An NQR line leaves out the hyperfine field of that order, which would split it.", "The remaining notes are on the crystal's structure and ground state.", "A partly filled 5f shell has several states in r²SCAN, and a calculation can end in one that is up to 0.1 eV per atom above the lowest, with another gap and another ranking of the magnetic orders.", "The ground state's moments on uranium are the spins alone, without the orbital moments that spin–orbit coupling brings. The real moments on uranium, and their order, may be quite different, or they may vanish.", "r²SCAN puts the filled 5f levels of uranium too high and the empty ones too low, so the real gap may be much wider than r²SCAN's.", "With spin–orbit coupling a gap in r²SCAN+rVV10 is usually too narrow, so it needn't be nearer the real one than the gap without.", "r²SCAN+rVV10 can choose the wrong magnetic order, or give one to a crystal that really has none."], "caution": "Some of these results are doubtful; see the notes after them.", "structure": {"cell": {"a": 7.189, "b": 12.301, "c": 7.562, "beta": 107.83}, "sites": [["Tl", "2a", 0, 0, 0], ["Tl", "4g", 0, 0.3283, 0], ["U", "2d", 0, 0.5, 0.5], ["Sn", "4h", 0, 0.1671, 0.5], ["S", "4i", 0.2658, 0, 0.7113], ["S", "8j", 0.2192, 0.3454, 0.6987]], "relaxed_in": "r²SCAN+rVV10", "starting_structure": "a calculated one from the Alexandria database"}, "values": {"sites": {"Tl1": {"Vzz_1e21_V_per_m2": -9.75, "asymmetry": 0.8}, "Tl2": {"Vzz_1e21_V_per_m2": -6.99, "asymmetry": 0.08}, "U": {"Vzz_1e21_V_per_m2": null}, "Sn": {"Vzz_1e21_V_per_m2": -0.67, "asymmetry": 0.07}, "S1": {"Vzz_1e21_V_per_m2": -3.29, "asymmetry": 0.25, "Vzz_axis": "towards a neighbouring U", "isotope": "33S", "quadrupole_coupling_size_MHz": 5.52, "highest_NQR_line_MHz": 2.79}, "S2": {"Vzz_1e21_V_per_m2": -3.77, "asymmetry": 0.14, "Vzz_axis": "towards a neighbouring U", "isotope": "33S", "quadrupole_coupling_size_MHz": 6.32, "highest_NQR_line_MHz": 3.17}}}, "ground_state": {"method": "r²SCAN+rVV10", "program": "dft", "energy_above_hull_meV_per_atom": 5, "magnetic_order": "antiferromagnetic"}, "notes_on_the_results": {"notes": ["In 10²¹ V/m², Vzz comes out as +11.5 (asymmetry 0.45) at U. That isn't given as a value, since the f shell may be partly filled, and this calculation can't be relied on for which of its orbitals are filled.", "By Löwdin's projections, S1's p orbital along the axis of Vzz holds 1.53 electrons, and the two across it 1.51 each on average; S2's p orbital along the axis of Vzz holds 1.53 electrons, and the two across it 1.50 each on average. These counts move charge from anions to cations, so they compare only between sites with like neighbours, and to about 0.03 electron. In our tests an imbalance of under 0.2 electron followed the gradient poorly.", "Where the asymmetry is near 1, Vzz's sign and axis say little."]}, "run_times": {"this_property": ["r²SCAN+rVV10 single point with electric field gradients (24 atoms, 81 k-points, spin-polarised): 35 s on 16 vCPUs (AMD EPYC).", "r²SCAN+rVV10 single point (24 atoms, 81 k-points, spin-polarised): 39 s on 16 vCPUs (AMD EPYC).", "Together these used 20 vCPU-minutes."]}}